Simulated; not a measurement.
{"formula": "Y5Ge3C", "space_group": "P6_3/mcm", "property": "vacancy", "of": {"defect": "C vacancy", "charge": 0}, "method": {"name": "r²SCAN supercell, relaxed in a fixed cell", "program": "dft", "known_error": "In 25 pure metals the vacancy's energy was 0.3 eV from the measured one on average and up to 1.1 eV off; no alloy or metallic compound was checked, and of magnetic compounds only two oxides, whose O vacancies were 0.3 and 0.9 eV too high."}, "notes": ["It is in a supercell of 54 atoms that repeats every 10.7 Å.", "Its cell was run without spin, so no moment was looked for."], "caution": "Some of these results are doubtful; see the notes after them.", "structure": {"cell": {"a": 8.479, "c": 6.523}, "sites": [["Y", "4d", "1/3", "2/3", 0], ["Y", "6g", 0.2205, 0, 0.25], ["Ge", "6g", 0.5892, 0, 0.25], ["C", "2b", 0, 0, 0]], "relaxed_in": "r²SCAN", "starting_structure": "a calculated one from the Materials Project"}, "values": {"formation_energy_with_its_atom_put_in_its_element_eV": -0.91, "the_same_with_no_atom_moved_eV": 0.34, "element_as": "graphite (space group P6_3/mmc)", "change_of_net_moment_muB": null}, "ground_state": {"method": "r²SCAN", "program": "dft", "energy_above_hull_meV_per_atom": 34, "magnetic_order": "none"}, "notes_on_the_results": {"notes": ["Another defect let the crystal relax to a form that is 5 meV per atom lower, so the crystal may be unstable, though in a metal so small a gain may come from the sampling of k-points.", "Since its energy is below zero, the perfect crystal would give up some C to the element.", "Relaxing moves the nearest atoms: 6 Y by 0.31 Å outwards.", "A learned potential (PET-OMat) gave DFT its first guess. It finds the crystal itself ready to distort, which may be its own error, so it didn't look for other minima, and one may be lower. From the undistorted crystal, DFT reached the same energy."]}, "run_times": {"this_property": ["The learned potential PET-OMat, relaxations of a supercell with a vacancy (53 atoms, 1 defect position): 27 s on 16 vCPUs (Intel Xeon).", "r²SCAN relaxation in a fixed cell, 3 runs (3×3×3 k-mesh): from 15 s (53 atoms, 4 steps) to 56 s (53 atoms, 8 steps) on 16 vCPUs, summing to 87 s.", "r²SCAN single point, 3 runs: from 22 s (53 atoms, 3×3×3 k-mesh) to 39 s (18 atoms, 336 k-points) on 16 vCPUs, summing to 93 s.", "r²SCAN single point (18 atoms, 81 k-points): 27 s on 4 vCPUs (Intel Xeon).", "Together these used 57 vCPU-minutes.", "Its runs, timed or not, include those on the perfect crystal, but not any shared ones behind its element's energy."]}}